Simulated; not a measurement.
{"material": "amorphous SiO₂/largely crystalline HfO₂ with an oxide layer of 50% Ga and 50% Nb", "family": "dipole layers between amorphous silica and largely crystalline hafnia", "design": {"dopant": "Ga", "codopant": "Nb", "share": 50}, "added_cations_1e14_per_cm2": {"Ga": 3.63, "Nb": 3.63}, "method": "Learned potentials made this structure. NEP89 quenched the two films, and PET-MAD relaxed them, and then, with every mass set to 25 u, melted the middle of the stack at 5000 K, held it at 3200 K for 4.5 ps, cooled it to 1400 K in 9 ps and then to 100 K, and relaxed it. r²SCAN at 500 eV (PAW, Γ point, dipole correction) then relaxed it for up to 12 steps, towards 0.12 eV/Å. Atoms tagged 0 stayed where the potentials put them, and those tagged 2 moved as one body. The undoped stacks' and crystalline oxides' values were calculated beforehand in the DFT code, with the same PAW files. A threshold shift is the vacuum step of a blank, which is the same stack with a layer of HfO₂, less this stack's.", "check_against_measurements": "This method missed its check: for six elements, differences between mean shifts were 0.32 V off, where 0.25 was allowed and predicting no change gives 0.44. That supports a large change's direction, and not its size. The other quantities are unchecked. No measured shift was compared for Ga. No measured shift was compared for Nb.", "limits": "There is no silicon channel, gate metal or fixed charge, and the layer was put at the interface by hand. The potentials have no explicit long-range electrostatics. PET-MAD's energies favour large dipoles more than r²SCAN's do, so it probably exaggerates differences between layers. The slab's free faces can set its gap. The melt's height is fixed by an assumed volume for each oxide, which the added thickness mostly repeats.", "note": "This is one small glass. Its step scatters from glass to glass by 0.6 to 1.2 V, depending on the layer, so only the mean of many is a prediction. A state's shares are as the DFT code divides it among the atoms, and another division would give other shares.", "zero_of_the_shifts": "The blank only adds HfO₂ to HfO₂, which should shift nothing, yet its vacuum step lies 0.26 ± 0.05 V from that of the stack with no layer, for an unknown cause. So the zero of these shifts is unsure by about that much, and those from the blank were mostly more negative than the measured ones. This layer's mean shift is negative from the blank and positive from the stack with no layer, so the calculation doesn't show which way it moves a threshold.", "threshold_shift_of_all_cells_V": {"mean": -0.053, "standard_error": 0.07, "cells": 127, "mean_from_the_stack_with_no_layer": 0.209}, "r2SCAN": {"vacuum_step_hafnia_less_silica_eV": -1.045, "slab_gap_eV": 3.22, "highest_filled_state_shares": {"O": 0.95, "Si": 0.0, "Hf": 0.04, "Ga": 0.01, "Nb": 0.01}, "lowest_empty_state_shares": {"O": 0.32, "Si": 0.02, "Hf": 0.0, "Ga": 0.03, "Nb": 0.63}, "threshold_shift_V": -0.573, "largest_force_left_eV_per_angstrom": 0.045, "dopants": {"Ga": {"effective_coordination_number": 4.22, "oxygen_bond_angstrom": 1.878, "share_of_its_oxygens_on_Si": 0.24, "share_of_its_oxygens_on_Hf": 0.59}, "Nb": {"effective_coordination_number": 3.87, "oxygen_bond_angstrom": 1.859, "share_of_its_oxygens_on_Si": 0.44, "share_of_its_oxygens_on_Hf": 0.25}}, "Si_O_Si_bridges": 43, "oxygens_on_one_Si": 10, "O_O_bonds": 0}, "structure_from_the_learned_potentials": {"cell_angstrom": [10.5, 10.5, 29.0], "elements": "O O O O Si O Si O O O O O Si O O Si Si Si O Si Si O O O Si O Si O O Si O O O Si O O O O O Si Si O O Si O O O O O Si Si O O O O O O Si Si O Si O O O Si Si O O Si O O Si O O Hf Hf O O O O O O O O O Hf Hf O Hf O Hf Hf Hf Hf O O Hf O Hf O O O O O O O O Hf Hf O Hf Hf Hf O O O Hf O O O O O O Hf O Hf O O O O O O Hf Hf O O O Hf O O O O Hf Hf O O O Ga Nb O O O O Ga O O Ga O O O Ga O Nb Nb O Nb O O", "tags": "101100001101111010111001000011101101111100010001011101000000111001010010112112121122211212111222212212111212222211222221211211111212212111122212111111111111111111111111", "positions_angstrom": [[3.615, 8.204, 10.213], [8.443, 6.073, 7.726], [3.595, 3.776, 11.623], [4.98, 10.177, 11.389], [9.724, 2.888, 8.208], [2.887, 0.908, 7.912], [4.263, 3.494, 6.88], [10.034, 6.24, 5.717], [0.816, 9.242, 10.001], [0.134, 9.875, 12.492], [4.219, 4.968, 6.213], [9.966, 6.479, 10.174], [3.7, 1.719, 9.03], [4.607, 5.899, 10.587], [0.643, 5.002, 12.135], [7.697, 0.242, 5.738], [9.158, 10.289, 12.92], [8.454, 5.959, 6.093], [6.426, 1.775, 11.314], [0.426, 3.574, 12.851], [4.56, 5.047, 11.959], [3.634, 6.554, 8.075], [2.22, 6.694, 5.911], [8.7, 0.901, 11.858], [1.938, 1.7, 6.826], [7.77, 4.581, 5.503], [6.352, 8.117, 5.997], [4.83, 7.526, 5.853], [7.67, 5.291, 9.994], [5.947, 0.512, 10.442], [8.073, 5.997, 12.52], [3.028, 2.708, 6.124], [8.917, 8.742, 8.833], [9.032, 5.614, 9.15], [8.655, 2.882, 7.02], [9.199, 1.991, 9.476], [4.546, 8.074, 12.786], [1.785, 2.896, 13.47], [2.862, 1.584, 10.41], [9.232, 2.189, 11.077], [7.491, 9.409, 8.381], [9.236, 10.458, 5.294], [0.541, 7.594, 7.811], [1.151, 9.088, 11.58], [6.641, 9.567, 5.265], [3.904, 3.24, 8.472], [10.012, 4.357, 8.842], [6.975, 9.954, 9.801], [6.643, 8.289, 7.58], [3.485, 6.673, 9.682], [7.583, 4.836, 11.536], [2.57, 9.754, 12.003], [7.672, 0.173, 7.372], [1.091, 7.524, 11.961], [0.144, 10.117, 7.579], [0.609, 8.67, 5.41], [5.844, 3.1, 6.709], [0.024, 8.908, 8.659], [0.727, 7.261, 6.211], [7.322, 1.73, 5.185], [0.805, 6.203, 11.075], [0.243, 2.491, 11.613], [2.059, 6.004, 10.08], [1.306, 0.767, 5.654], [0.179, 10.134, 5.948], [3.98, 8.966, 11.628], [0.671, 2.4, 7.627], [6.082, 4.353, 12.035], [3.73, 6.478, 6.477], [7.495, 7.1, 5.451], [5.159, 1.077, 9.151], [7.357, 3.101, 6.092], [6.587, 2.938, 14.6], [2.598, 0.049, 18.197], [7.381, 7.095, 23.387], [1.068, 3.7, 19.659], [10.26, 9.002, 20.054], [8.528, 1.845, 23.814], [2.38, 3.585, 18.067], [8.855, 3.596, 22.002], [9.324, 0.345, 14.414], [0.953, 4.613, 15.993], [3.278, 5.342, 23.812], [0.881, 3.592, 21.809], [0.842, 8.844, 23.767], [1.213, 0.073, 19.781], [8.75, 2.132, 18.56], [8.53, 8.843, 23.815], [6.338, 3.722, 19.711], [6.129, 3.597, 21.802], [3.612, 8.767, 18.536], [3.554, 1.939, 18.389], [1.097, 6.999, 19.707], [7.381, 3.595, 23.388], [3.284, 8.849, 23.811], [6.088, 8.846, 23.756], [4.72, 8.847, 22.281], [9.416, 7.432, 14.743], [9.972, 8.846, 22.292], [3.283, 1.846, 23.81], [6.43, 7.073, 14.84], [3.6, 3.595, 21.994], [7.533, 7.511, 17.858], [7.821, 0.4, 18.0], [9.911, 9.51, 17.261], [3.604, 7.096, 22.002], [2.14, 1.889, 19.976], [4.72, 1.847, 22.281], [7.384, 0.094, 23.388], [0.839, 1.847, 23.769], [9.972, 1.846, 22.293], [2.134, 3.594, 23.391], [6.378, 0.055, 19.614], [10.172, 1.664, 19.951], [8.853, 7.098, 21.996], [6.084, 5.346, 23.759], [2.134, 7.095, 23.392], [6.13, 7.094, 21.8], [0.883, 7.098, 21.808], [2.292, 5.322, 19.863], [3.604, 0.098, 21.994], [5.4, 9.772, 17.887], [7.2, 3.279, 17.808], [2.138, 0.095, 23.393], [7.344, 9.528, 15.665], [6.385, 7.137, 19.68], [4.5, 1.893, 16.617], [10.316, 5.328, 20.264], [4.878, 1.528, 19.953], [0.836, 5.35, 23.76], [2.475, 7.123, 18.116], [8.526, 5.348, 23.811], [4.717, 5.345, 22.283], [3.679, 5.374, 18.215], [6.088, 1.848, 23.755], [4.959, 8.847, 20.163], [5.042, 5.452, 20.135], [5.681, 3.392, 16.358], [7.556, 5.381, 19.476], [8.856, 0.095, 22.002], [0.882, 0.094, 21.812], [6.131, 0.094, 21.802], [6.057, 8.275, 16.615], [9.968, 5.348, 22.287], [10.056, 6.987, 18.378], [7.403, 1.941, 20.048], [9.958, 3.835, 18.245], [4.524, 7.088, 14.327], [8.806, 0.032, 16.24], [9.45, 1.897, 16.571], [2.266, 8.807, 20.053], [8.449, 3.491, 11.647], [8.08, 9.085, 12.822], [8.94, 5.543, 18.216], [9.806, 3.574, 13.991], [4.234, 8.096, 15.802], [6.15, 2.438, 12.973], [5.021, 7.121, 18.176], [4.163, 5.557, 13.405], [4.557, 5.018, 16.394], [9.006, 8.531, 18.679], [4.823, 3.632, 18.484], [7.996, 7.438, 13.801], [2.984, 2.142, 12.226], [4.406, 1.714, 13.212], [9.914, 3.868, 15.921], [8.655, 5.145, 16.398], [7.561, 8.888, 19.925]]}, "structure_after_r2SCAN": {"cell_angstrom": [10.5, 10.5, 29.0], "elements": "O O O O Si O Si O O O O O Si O O Si Si Si O Si Si O O O Si O Si O O Si O O O Si O O O O O Si Si O O Si O O O O O Si Si O O O O O O Si Si O Si O O O Si Si O O Si O O Si O O Hf Hf O O O O O O O O O Hf Hf O Hf O Hf Hf Hf Hf O O Hf O Hf O O O O O O O O Hf Hf O Hf Hf Hf O O O Hf O O O O O O Hf O Hf O O O O O O Hf Hf O O O Hf O O O O Hf Hf O O O Ga Nb O O O O Ga O O Ga O O O Ga O Nb Nb O Nb O O", "tags": "101100001101111010111001000011101101111100010001011101000000111001010010112112121122211212111222212212111212222211222221211211111212212111122212111111111111111111111111", "positions_angstrom": [[3.534, 8.11, 10.256], [8.443, 6.073, 7.726], [3.52, 3.663, 11.537], [4.925, 10.068, 11.375], [9.724, 2.888, 8.208], [2.887, 0.908, 7.912], [4.263, 3.494, 6.88], [10.034, 6.24, 5.717], [0.795, 9.216, 10.015], [0.042, 9.628, 12.539], [4.219, 4.968, 6.213], [9.929, 6.474, 10.167], [3.672, 1.722, 9.045], [4.579, 5.804, 10.539], [0.542, 4.93, 12.073], [7.697, 0.242, 5.738], [9.051, 10.118, 12.811], [8.454, 5.959, 6.093], [6.442, 1.621, 11.366], [0.355, 3.529, 12.849], [4.49, 4.918, 11.887], [3.634, 6.554, 8.075], [2.22, 6.694, 5.911], [8.751, 0.725, 11.693], [1.938, 1.7, 6.826], [7.77, 4.581, 5.503], [6.352, 8.117, 5.997], [4.83, 7.526, 5.853], [7.647, 5.212, 9.982], [5.895, 0.426, 10.457], [7.932, 5.896, 12.524], [3.028, 2.708, 6.124], [8.916, 8.752, 8.832], [9.002, 5.591, 9.155], [8.655, 2.882, 7.02], [9.212, 1.961, 9.442], [4.445, 8.011, 12.842], [1.743, 2.937, 13.482], [2.782, 1.539, 10.38], [9.229, 2.096, 11.046], [7.491, 9.409, 8.381], [9.236, 10.458, 5.294], [0.541, 7.594, 7.811], [1.117, 8.986, 11.587], [6.641, 9.567, 5.265], [3.904, 3.24, 8.472], [10.012, 4.357, 8.842], [6.919, 9.892, 9.789], [6.643, 8.289, 7.58], [3.443, 6.598, 9.676], [7.523, 4.722, 11.519], [2.506, 9.707, 12.017], [7.672, 0.173, 7.372], [1.167, 7.412, 11.913], [0.144, 10.117, 7.579], [0.609, 8.67, 5.41], [5.844, 3.1, 6.709], [0.024, 8.908, 8.659], [0.727, 7.261, 6.211], [7.322, 1.73, 5.185], [0.78, 6.123, 11.025], [0.229, 2.401, 11.632], [2.021, 5.883, 10.017], [1.306, 0.767, 5.654], [0.179, 10.134, 5.948], [3.905, 8.889, 11.659], [0.671, 2.4, 7.627], [6.008, 4.214, 11.98], [3.73, 6.478, 6.477], [7.495, 7.1, 5.451], [5.125, 1.076, 9.198], [7.357, 3.101, 6.092], [6.52, 2.812, 14.566], [2.404, -0.218, 18.015], [7.167, 6.806, 23.227], [0.914, 3.369, 19.517], [10.065, 8.729, 19.924], [8.315, 1.557, 23.655], [2.203, 3.272, 17.93], [8.641, 3.308, 21.842], [9.136, 0.208, 14.298], [0.742, 4.399, 16.019], [3.065, 5.053, 23.652], [0.667, 3.304, 21.649], [0.628, 8.556, 23.608], [1.027, -0.211, 19.623], [8.55, 1.814, 18.446], [8.316, 8.555, 23.655], [6.129, 3.423, 19.57], [5.916, 3.309, 21.642], [3.417, 8.493, 18.302], [3.384, 1.644, 18.212], [0.927, 6.753, 19.546], [7.167, 3.306, 23.228], [3.071, 8.56, 23.651], [5.875, 8.558, 23.596], [4.507, 8.559, 22.122], [9.217, 7.308, 14.706], [9.759, 8.557, 22.133], [3.07, 1.557, 23.651], [6.228, 6.855, 14.793], [3.386, 3.306, 21.834], [7.327, 7.354, 17.76], [7.663, 0.069, 17.867], [9.815, 9.301, 17.166], [3.391, 6.807, 21.842], [1.976, 1.585, 19.834], [4.506, 1.558, 22.122], [7.17, -0.195, 23.228], [0.626, 1.558, 23.61], [9.758, 1.558, 22.134], [1.92, 3.305, 23.232], [6.19, -0.236, 19.495], [9.989, 1.356, 19.818], [8.639, 6.81, 21.837], [5.87, 5.057, 23.599], [1.92, 6.806, 23.233], [5.917, 6.805, 21.64], [0.669, 6.809, 21.648], [2.066, 5.04, 19.715], [3.39, -0.191, 21.835], [5.208, 9.566, 17.759], [7.013, 2.971, 17.705], [1.925, -0.194, 23.234], [7.244, 9.235, 15.478], [6.184, 6.871, 19.543], [4.33, 1.654, 16.436], [10.059, 5.042, 20.058], [4.703, 1.287, 19.799], [0.622, 5.061, 23.6], [2.281, 6.833, 17.957], [8.313, 5.059, 23.652], [4.504, 5.056, 22.124], [3.489, 5.111, 18.085], [5.874, 1.559, 23.595], [4.75, 8.567, 19.99], [4.826, 5.171, 19.974], [5.491, 3.178, 16.268], [7.339, 5.106, 19.377], [8.643, -0.194, 21.842], [0.669, -0.194, 21.653], [5.918, -0.194, 21.642], [5.909, 8.085, 16.509], [9.754, 5.06, 22.128], [9.876, 6.759, 18.247], [7.223, 1.647, 19.932], [9.801, 3.466, 18.156], [4.33, 6.92, 14.318], [8.691, -0.22, 16.113], [9.252, 1.638, 16.449], [2.076, 8.528, 19.848], [8.406, 3.381, 11.604], [7.946, 8.944, 12.686], [8.895, 5.202, 18.339], [9.684, 3.484, 13.926], [4.011, 7.938, 15.797], [6.047, 2.328, 12.954], [4.849, 6.849, 18.02], [4.03, 5.441, 13.305], [4.334, 4.784, 16.255], [8.814, 8.294, 18.547], [4.632, 3.366, 18.319], [7.792, 7.365, 13.776], [2.849, 2.071, 12.211], [4.296, 1.649, 13.162], [9.701, 3.673, 15.88], [8.494, 4.924, 16.476], [7.372, 8.618, 19.849]]}, "run_times": ["melt and quench of 2 cells with the learned potential PET-MAD, 64 runs (168 atoms): 3,096 to 5,842 s each on 4 vCPUs (AMD EPYC, Intel Xeon).", "r²SCAN relaxation, 127 runs (168 atoms): 116 to 860 s each on 16 vCPUs (AMD EPYC, Intel Xeon).", "HSE06 single point, 4 runs (168 atoms): 423 to 811 s each on 16 vCPUs (AMD EPYC, Intel Xeon)."]}